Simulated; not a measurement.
{"formula": "NiWO4", "space_group": "C2/m", "property": "lattice thermal conductivity", "of": {"temperature_K": 600}, "method": {"name": "the phonons' Boltzmann equation with three-phonon, four-phonon and isotope scattering but none by spins, and wave-like tunnelling between branches, on forces from r²SCAN+U", "program": "The DFT code, phono3py 4.13 and FourPhonon 1.3, with our own scripts for the force constants", "known_error": "In our test of r²SCAN near 300 K on 7 crystals with such strongly damped phonons, it was typically a factor of 1.4 from the measured value, and mostly too low. None of those was a metal or a magnet, or held hydrogen."}, "notes": ["The crystal is taken as perfectly ordered, and any mixing of its elements on one kind of site, as in a solid solution, would usually lower the conductivity, and greatly if their masses differ widely.", "The conductivity is a mean over directions, for the perfect lattice as it is at 0 K, whether or not that survives to this temperature.", "The force constants were fitted to the forces in 70 randomly displaced supercells, with Born charges found by perturbation theory with PBEsol+U, on the crystal as relaxed in that, with a U of 6.2 eV on Ni and 6.2 eV on W.", "The forces are those of the ferromagnetic state that was calculated, at 0 K. Heat that the spins carry is left out, and so is their scattering of phonons. That scattering would lower the lattice's part, above all where the spins are disordered. In our test at 300 K, MnF₂, MnO and MnTe, and NiO and Fe₂O₃ with a U, came out at 0.7 to 1.4 times their measured conductivities, but Cr₂O₃ at 3.4 times.", "The strongest bonds set the cubic forces' share, which says little of a loosely held atom.", "The carriers' medians are weighted by the heat that each mode carries, and that of the free path needn't be the product of the other two. These medians follow whichever modes still carry the heat, so more scattering can raise them.", "Branches are counted from the lowest at each wavevector.", "The phonons' mesh has 250 wavevectors, and a listed mode's share of the heat is that of all its equivalent wavevectors together. The modes nearest Γ also stand for the longer waves that the mesh misses, so their shares, and those of the lowest frequencies, depend on the mesh.", "Tunnelling between branches is in the conductivity, and is left out of the shares of the heat and of the medians.", "An element's sites are numbered in the order in which the structure lists them.", "The heat capacity and the diffusivity too are the vibrations' alone.", "Wavevectors q are in the reciprocal axes of the conventional cell.", "The values leave out spin–orbit coupling.", "The remaining notes are on the crystal's structure and ground state.", "In our tests on oxides of divalent Mn or Ni, the gap in r²SCAN with a U was mostly too narrow, by up to 1.8 eV.", "r²SCAN+U can choose the wrong magnetic order, or give one to a crystal that really has none."], "caution": "Some of these results are doubtful; see the notes after them.", "values": {"conductivity_W_per_m_K": 2.9, "conductivity_by_axis_W_per_m_K": {"a": 3.1, "b": 2.7, "c": 2.9}, "isotopically_pure_conductivity_W_per_m_K": 2.9, "conductivity_in_100_nm_grains_W_per_m_K": 2.2, "conductivity_by_axis_within_one_100_nm_grain_W_per_m_K": {"a": 2.3, "b": 2.1, "c": 2.4}, "frequency_below_which_heat_is_carried_in_100_nm_grains_cm-1": {"50%": 61, "90%": 235}, "percent_of_heat_by_the_lowest_three_branches_in_100_nm_grains": 75, "lattice_thermal_diffusivity_mm2_per_s": 0.96, "isochoric_heat_capacity_MJ_per_m3_K": 3.04, "heat_carriers": {"median_free_path_nm": 30, "median_speed_km_per_s": 2.6, "median_lifetime_ps": 7.1, "percent_of_heat_capacity_that_carries_half_the_heat": 0.51}, "frequency_below_which_heat_is_carried_cm-1": {"50%": 53, "90%": 157}, "percent_of_heat_by_frequency_cm-1": {"0 to 50": 45, "50 to 100": 40, "100 to 150": 4, "150 to 200": 2, "200 to 250": 2, "250 to 300": 1, "300 to 350": 0, "350 to 400": 1, "over 400": 4}, "percent_of_heat_by_branch": {"1": 40, "2": 21, "3": 20, "4": 3, "5": 1, "6": 2, "7 to 72": 13}, "modes_that_carry_the_most_heat": [{"branch": 1, "at": "q = (1/5, 0, 0)", "equivalent_wavevectors": 2, "frequency_cm-1": 20, "speed_km_per_s": 2.7, "lifetime_ps": 110, "percent_of_heat": 6.2}, {"branch": 1, "at": "q = (0, 1/5, 0)", "equivalent_wavevectors": 2, "frequency_cm-1": 18, "speed_km_per_s": 2.4, "lifetime_ps": 73, "percent_of_heat": 3.4}, {"branch": 2, "at": "q = (1/5, 1/5, 0)", "equivalent_wavevectors": 4, "frequency_cm-1": 27, "speed_km_per_s": 2.4, "lifetime_ps": 40, "percent_of_heat": 3.2}, {"branch": 3, "at": "q = (1/5, 0, 0)", "equivalent_wavevectors": 2, "frequency_cm-1": 41, "speed_km_per_s": 5.3, "lifetime_ps": 14, "percent_of_heat": 3.1}, {"branch": 1, "at": "q = (1/5, 1/5, 0)", "equivalent_wavevectors": 4, "frequency_cm-1": 25, "speed_km_per_s": 2.3, "lifetime_ps": 42, "percent_of_heat": 3.0}, {"branch": 3, "at": "q = (0, 1/5, 0)", "equivalent_wavevectors": 2, "frequency_cm-1": 41, "speed_km_per_s": 5.2, "lifetime_ps": 12, "percent_of_heat": 2.6}, {"branch": 3, "at": "q = (1/5, 1/5, −1/5)", "equivalent_wavevectors": 4, "frequency_cm-1": 65, "speed_km_per_s": 4.8, "lifetime_ps": 7.2, "percent_of_heat": 2.5}, {"branch": 3, "at": "q = (0, 1/5, 1/5)", "equivalent_wavevectors": 4, "frequency_cm-1": 65, "speed_km_per_s": 4.8, "lifetime_ps": 6.2, "percent_of_heat": 2.1}], "heat_capacity_weighted_anharmonic_linewidth_percent_of_frequency": 4.0, "cubic_forces_at_classical_thermal_displacements_percent_of_harmonic": 19, "four_phonon_percent_of_heat_carrying_phonons_scattering": 11, "tunnelling_percent_of_conductivity": 18}, "structure": {"cell": {"a": 9.634, "b": 8.781, "c": 7.724, "beta": 114.43}, "sites": [["Ni", "4g", 0, 0.1876, 0], ["Ni", "4i", 0.1873, 0, 0.3429], ["W", "4h", 0, 0.2152, 0.5], ["W", "4i", 0.2159, 0, 0.8631], ["O", "4i", 0.1516, 0, 0.0627], ["O", "4i", 0.1501, 0, 0.5866], ["O", "8j", 0.0049, 0.1503, 0.7392], ["O", "8j", 0.1564, 0.3369, 0.5768], ["O", "8j", 0.162, 0.3439, 0.0794]], "relaxed_in": "r²SCAN+U (U = 2.4 eV on Ni and 3 eV on W)", "starting_structure": "a guess, made by putting other elements into another crystal's structure, and relaxing or resizing it with learned potentials"}, "ground_state": {"method": "r²SCAN+U", "program": "dft", "energy_above_hull_meV_per_atom": 35, "magnetic_order": "ferromagnetic", "kind_of_order_is_decided_in_this_method": false}, "notes_on_the_results": {"notes": ["The conductivity would be 11% higher without four-phonon scattering, and unchanged in the relaxation-time approximation.", "Our own correction for the longest sound waves, which phono3py's mesh samples poorly, gives 14% of the conductivity.", "The grains' walls are taken to scatter every phonon. The conductivity in grains includes 0.52 W/(m K) of tunnelling, which was calculated again with the walls' scattering added to the modes' widths. The values by axis within one grain include tunnelling.", "Tunnelling isn't calculated again for the mean values without four-phonon scattering and with one isotope of each element, but is held at 0.52 W/(m K).", "By the fitted force constants, the lowest optical mode at Γ is 77 cm⁻¹, with 70% of its kinetic energy on W (45% on W1 and 25% on W2), 19% on Ni (12% on Ni2) and 11% on O; and the lowest mode of the waves that double the cell, at q = (1/2, 1/2, 0), is 47 cm⁻¹, moving the atoms mostly along c, with 63% of its kinetic energy on W (32% on W1 and 32% on W2), 19% on O and 18% on Ni. A mode can be low because its atoms are heavy, so these shares needn't show which atom is held most loosely.", "At 600 K its phonons are strongly damped. Heat then also shifts their frequencies, which is left out, and can change the value by a third or more.", "A separate calculation of its harmonic spectrum, by frozen waves, found no imaginary mode at its own wavevectors.", "The remaining notes are on the crystal's structure and ground state.", "The crystal lies 35 meV per atom above another structure of this formula, a measured one (COD 8103678) in space group P2/c.", "The magnetic order is undecided, since the lowest states are too close to rank with confidence.", "The gap depends on the order: in r²SCAN+U and on the same k-points, another state, with opposed spins and no net moment, has a gap that is 0.25 eV wider."]}, "run_times": {"this_property": ["Drawing of randomly displaced supercells: 2 s on 4 vCPUs (Intel Xeon).", "r²SCAN+U single point, 74 runs (spin-polarised): from 13 s (72 atoms, 4 k-points) to 2.7 min (120 atoms, 4 k-points) on 16 vCPUs, summing to 50 min.", "PBEsol+U single point (24 atoms, 36 k-points, spin-polarised): 26 s on 4 vCPUs (Intel Xeon).", "PBEsol+U single point (24 atoms, 147 k-points, spin-polarised): 20 s on 16 vCPUs (AMD EPYC).", "PBEsol+U relaxation (24 atoms, 36 k-points, spin-polarised, 7 steps): 15 s on 16 vCPUs (AMD EPYC).", "PBEsol+U single point with band energies, 3 runs (24 atoms, 147 k-points, spin-polarised): from 22 s (bands at 15 k-points) to 44 s (bands at 92 k-points) on 16 vCPUs (AMD EPYC), summing to 95 s.", "PBEsol+U DFPT permittivity and Born charges with their ground state (24 atoms, 36 k-points, further k-points of its own for the field's response, spin-polarised): 61 s on 16 vCPUs (AMD EPYC).", "phono3py and FourPhonon, phonon Boltzmann transport with three-phonon scattering and randomly sampled four-phonon processes, after a fit of force constants to given forces (24 atoms, 250 three-phonon q-points): 6.2 min on 16 vCPUs (AMD EPYC).", "Together these used 16 vCPU-hours."]}}